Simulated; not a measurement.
{"step": "CHC* → CH* + C*", "face": "Rh(211)", "about": "Part of a network of reactions for the thermal atomic layer deposition of Rh on itself. The slab was cut from the crystal at rev-vdW-DF2's lattice (a = 3.811 Å), and is 8.4 Å thick, with its lowest 50% of atoms held. It has (111) terraces three atoms wide, between (100) steps. In rev-vdW-DF2's tests of this slab with Cl, CO and an adatom, a finer k-mesh than the energies' moved an energy of adsorption by up to 0.02 eV (1.3%), a wider cell (where the site was the same) by 0.006 eV (0.4%), and more held layers by 0.03 eV (1.7%), where the percentages are of those energies' mean size. The clean slab has no moment in rev-vdW-DF2, but r²SCAN+rVV10 has a magnetic state that is 2 meV an atom lower, which isn't used.", "method": "Plane-wave PAW DFT in our DFT code. rev-vdW-DF2 made the structures and vibrations, from starts that learned potentials proposed, and r²SCAN+rVV10, optB88-vdW and RPBE are single points on those structures. optB88-vdW is close kin to rev-vdW-DF2, so their agreement shows little, and RPBE has no dispersion, so it binds large fragments too weakly. A star marks what is adsorbed. Each fragment is alone in its cell on a clean face, where a film that grows is crowded and rough. Energies are electronic, with no zero-point energy unless they say so. The slab is Rh72, with its lowest 36 atoms held, in a cell of 1.07 nm² by 25 Å, with a dipole correction. Its k-mesh is 2×2 shifted for structures and 3×3 for energies, which are extrapolated from a Gaussian smearing of 0.2 eV. Each energy had a search for lower electronic states. rev-vdW-DF2's also tested for a magnet, and the other methods have spin only where it found one. Wavenumbers are with the slab held still, so by the reduced mass the stretch of a bond to one of its atoms is too low, by up to about half where that atom is much the lighter. Reactants and products are each at their lowest found, and apart, from runs that aren't among those timed here. Atoms count as bonded within 1.22 times the sum of their covalent radii plus 0.1 Å, and hollows of different stacking aren't told apart.", "search": "The learned potential PET-MAD began 18 scans and 40 guesses with the bonds half made, and refined the lowest, which it also tried at 24 other places. Another learned potential climbed from 32 copies of the lowest tops. DFT tried 2 of the lowest paths, and a lower one may exist. Moves between sites and conformers are taken to be faster than the step. One calculator jumped between all these structures, which is the likely cause of any warning on its trajectory's energy.", "known_errors": ["Against 15 barriers of small molecules on Ru, Rh, Ir and NiAl, derived from measurements (three are those of functionals that match molecular beams, one of them RPBE), the mean absolute error was 0.41 eV (46% of the mean size) in rev-vdW-DF2, 0.50 (55%) in r²SCAN+rVV10, 0.35 (39%) in optB88-vdW and 0.16 (18%) in RPBE. On average rev-vdW-DF2 put the 7 from the gas 0.56 eV (77%) too low, the 5 splittings on the surface 0.29 eV (31%) too low and the 3 recombinations 0.28 eV (22%) too high. In rev-vdW-DF2, 29 differences between them of over 0.2 eV (0.87 on average) were 58% off, and 86% had the right sign. So rev-vdW-DF2 missed our pass mark (0.2 eV and 25%, with differences under 50% off and 85% right in sign). RPBE met it. Trends between faces are barely tested. No measured case had a halogen, a precursor or a large ligand, or was on Mo or a silicide.", "A random 162 steps were searched again on PET-MAD alone, about three times as hard and from another seed. In rev-vdW-DF2 its top was over 0.1 eV lower (about 14% of a typical barrier) in 24, and that much higher in 11. Only 10 of the lower ones were converged saddles that lead to the products, and those were at most 0.5 eV lower.", "As a test of the program alone, VASP made r²SCAN+rVV10 single points on the same structures for 1099 steps of smaller fragments without spin. Its barriers differed from our DFT code's by a mean 0.004 eV (0.6% of their mean size), and by at most 0.03."], "outcome": "The top is a saddle that was converged on DFT's forces, with a negative curvature along its mode. DFT relaxations from its two sides gave the structures before and after it. Those could stop at 0.05 eV/Å, so either may be a shelf and no true minimum.", "top_above_the_reactants_eV": {"rev-vdW-DF2": 1.45, "r²SCAN+rVV10": 1.52, "optB88-vdW": 1.52, "RPBE": 1.49, "range": "0.07 eV, 5% of their mean size (0.07 eV without RPBE)"}, "reaction_energy_eV": {"rev-vdW-DF2": -0.02, "r²SCAN+rVV10": -0.16, "optB88-vdW": 0.11, "RPBE": 0.09, "range": "0.27 eV, of values near zero (0.27 eV without RPBE)", "signs": "differ"}, "rates": {"about": "By transition-state theory, at kT/h over the highest in free energy of the top and the two sides, with no tunnelling, diffusion or count of equivalent paths. Where two fragments meet, a constant is per site, and is to be multiplied by both coverages. The adsorbate's atoms vibrate harmonically on a rigid slab, with imaginary modes and those under 50 cm⁻¹ raised to that, which understates the entropy of what is loosely bound.", "°C": [200, 300, 400], "forward": {"rev-vdW-DF2_zero_point_change_to_the_top_eV": -0.07, "rev-vdW-DF2_prefactor_over_the_top_at_300_°C_per_s": "1.1e+13", "log10_rate_constant_per_s": {"rev-vdW-DF2": [-1.7, 0.9, 2.8], "r²SCAN+rVV10": [-2.4, 0.3, 2.3], "optB88-vdW": [-2.4, 0.3, 2.3], "RPBE": [-2.1, 0.6, 2.5], "range": [0.7, 0.6, 0.5], "range_without_RPBE": [0.7, 0.6, 0.5]}}, "backward": {"rev-vdW-DF2_zero_point_change_to_the_top_eV": -0.02, "rev-vdW-DF2_prefactor_over_the_top_at_300_°C_per_s": "8.5e+12", "log10_rate_constant_per_s": {"rev-vdW-DF2": [-2.6, 0.2, 2.1], "r²SCAN+rVV10": [-4.7, -1.6, 0.6], "optB88-vdW": [-1.9, 0.7, 2.6], "RPBE": [-1.8, 0.8, 2.6], "range": [2.9, 2.4, 2.0], "range_without_RPBE": [2.8, 2.3, 2.0]}}}, "in_rev-vdW-DF2": {"apart": {"CHC*": "C to 3 Rh; C to 2 Rh", "CH*": "C to 4 Rh", "C*": "C to 5 Rh"}, "along_the_path": {"before": {"eV_against_the_top_on_the_structures_mesh": -1.04, "parting_C1–C2_Å": 1.4, "bonded": "C to 4 Rh; C to 2 Rh"}, "top": {"eV_against_the_top_on_the_structures_mesh": 0.0, "parting_C1–C2_Å": 1.91, "bonded": "C to 4 Rh; C to 3 Rh"}, "after": {"eV_against_the_top_on_the_structures_mesh": -1.13, "parting_C1–C2_Å": 2.95, "bonded": "C to 5 Rh; C to 3 Rh"}}, "at_the_top": {"bonds_to_the_slab_Å": {"C1–Rh(s)": [2.03, 2.05, 2.06, 2.08], "C2–Rh(s)": [1.96, 2.02, 2.27]}, "own_bonds_Å": {"C1–C2": 1.91, "C2–H3": 1.1}, "bader_charge_e": -0.65, "bader_charges_e": {"C1": -0.43, "C2": -0.33, "H3": 0.11}, "work_function_eV": {"clean": 5.15, "with_it": 5.06}, "d_band_centre_of_the_bonded_atoms_when_clean_eV": -1.78, "largest_move_of_a_slab_atom_Å": 0.14, "wavenumbers_cm-1": "592i 276 411 418 451 576 662 835 3021", "structure_Å": "C1 0.00 0.00 0.02; C2 0.23 1.87 0.35; H3 -0.09 1.96 1.40; Rh(s) -0.63 1.35 -1.40; Rh(s) 1.51 -0.35 -1.32; Rh(s) -1.99 -0.39 0.06; Rh(s) 0.10 -2.08 0.06; Rh(s) -0.25 3.86 -0.62; Rh(s) 1.91 2.18 -0.60"}}, "run_times": ["a search for a fragment's poses with the learned potential PET-MAD (75 atoms): 126 s on 16 vCPUs (AMD EPYC).", "a search for a step's saddles with the learned potential PET-MAD (75 atoms): 355 s on 16 vCPUs (AMD EPYC).", "rev-vdW-DF2 search for a saddle and its ends in our DFT code, with the learned potential PET-MAD choosing the steps (75 atoms): 479 s on 16 vCPUs (AMD EPYC).", "rev-vdW-DF2 relaxation of a slab in our DFT code (72 atoms): 34 s on 16 vCPUs (AMD EPYC).", "rev-vdW-DF2 single point on a slab in our DFT code, with a search for lower electronic states, 3 runs (72 to 75 atoms): 25 to 412 s each on 16 vCPUs (AMD EPYC).", "r²SCAN+rVV10 single point on a slab in our DFT code, with a search for lower electronic states, 2 runs (72 to 75 atoms): 122 to 153 s each on 16 vCPUs (AMD EPYC).", "optB88-vdW single point on a slab in our DFT code, with a search for lower electronic states, 2 runs (72 to 75 atoms): 38 to 98 s each on 16 vCPUs (AMD EPYC, Intel Xeon).", "RPBE single point on a slab in our DFT code, with a search for lower electronic states, 2 runs (72 to 75 atoms): 29 to 56 s each on 16 vCPUs (AMD EPYC, Intel Xeon).", "searches for saddles and their ends with a learned potential, and not DFT (75 atoms): 23 s on one shared H100.", "rev-vdW-DF2 force constants of an adsorbate by finite differences in our DFT code (75 atoms): 876 s on 16 vCPUs (Intel Xeon)."]}